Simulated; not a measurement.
{"formula": "Ba2Sr3Si4", "space_group": "P2_1/c", "property": "magnetic ground state among collinear orders", "method": {"name": "r²SCAN", "program": "dft", "known_error": "On metals with no moment on V to Ni or in an f shell in our tests, it told rightly whether a magnet has a net moment or is an antiferromagnet in 4 of 7, gave moments to 7 of 18 that have no magnetic order, and made weak magnets' moments several times too large. Its competing phases and elements may have used any of our builds. Put on one zero, their energies agreed within 0.13 meV per atom in nine of ten, but about one magnetic run in fifty ended in another state."}, "notes": ["The moments are spins alone, and a site's is that within a sphere whose radius is about 0.4 of its atom's shortest bond.", "A label such as Sr1 counts that element's sites, in the structure's order."], "caution": "Some of these results are doubtful; see the notes after them.", "values": {"magnetic_order": "ferromagnetic", "kind_of_order_is_decided_in_this_method": false, "net_moment_μB_per_formula_unit": 1.76, "magnetisation_T": 0.07, "site_moments_μB": {"Ba": 0.05, "Sr1": 0.07, "Sr2": 0.04, "Si1": 0.07, "Si2": 0.1}, "spin_polarisation_at_fermi_level_percent": -24, "list_of_orders": [{"order": "parallel spins", "energy_meV_per_magnetic_atom": 0}, {"order": "no moments", "energy_meV_per_magnetic_atom": 13.8}]}, "structure": {"cell": {"a": 8.716, "b": 8.439, "c": 8.197, "beta": 103.44}, "sites": [["Ba", "4e", 0.2985, 0.1779, 0.4018], ["Sr", "2a", 0, 0, 0], ["Sr", "4e", 0.2601, 0.6805, 0.2439], ["Si", "4e", 0.0022, 0.6017, 0.8981], ["Si", "4e", 0.4264, 0.5261, 0.6002]], "relaxed_in": "r²SCAN", "starting_structure": "a calculated one from the Alexandria database"}, "ground_state": {"method": "r²SCAN", "program": "dft", "energy_above_hull_meV_per_atom": 27}, "notes_on_the_results": {"notes": ["A rougher run with slight opposed spins ended close enough in energy to parallel spins that those may not be the lowest, so the kind of order isn't decided.", "By their coarse meshes of k-points, the list's energies can be several meV off.", "The polarisation is averaged over about 0.1 eV, and is negative since it favours the minority spin.", "DFT often gives a metal weak moments that the real one lacks, so this one's may not be real.", "This is the lowest state found from seven collinear starts. The list's distances and energies, per magnetic atom, are from rougher runs with fewer k-points, on the structure relaxed from parallel spins. With the two compared states relaxed and with the full k-points, the best other state lies 12.3 meV per magnetic atom higher. Most of the moment lies outside the spheres of the atoms that count as magnetic, so these energies aren't couplings between those atoms' spins. One rougher run, whose opposed spins are slight within the atomic spheres, ended 4.5 meV per magnetic atom above parallel spins, and isn't counted among the other states. So parallel spins may lead by less or not at all. The atoms that count as magnetic here are 1/3 of the Sr and all of the Si.", "It isn't a half-metal: the majority spin has a gap of 0.79 eV, but the Fermi level lies 0.09 eV below it."]}}